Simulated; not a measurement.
{"material": "AlN with B on 16.7% of the cation sites, as a (0001) film at 0% biaxial strain", "series": ["AlN with 8 X on cation sites, in a cell of 48 formula units, as a film at 0% strain: the element X changes", "AlN with n B on cation sites, in a cell of 48 formula units, as a film at 0% strain: the number n changes", "Wurtzites with 8 B on cation sites, in a cell of 48 formula units, as a film at 0% strain: the host changes", "AlN with 8 B on cation sites, in a cell of 48 formula units, as a film: the strain changes"], "method": "Plane-wave PAW DFT in our DFT code, with static nuclei, in a neutral periodic cell of 48 formula units, Al40B8N48. Structures were searched with the learned potential PET-MAD, which also proposed the steps, and relaxed on r²SCAN+rVV10's forces at the k-point (¼, ¼, ¼). Values in r²SCAN, PBEsol and LDA are each relaxed again in that functional, on its own lattice, and HSE06's are single points on the r²SCAN+rVV10 structures. Energies, gaps and charges are taken on four k-points that include Γ, after a search for lower electronic states, which also tries spin in the main method, and in the others if the gap is narrow. A gap is between the last filled and the first empty level there, a defect's included. The smooth cutoff is centred at 570 eV, or 510 eV in HSE06. The film is a bulk cell with no surfaces, whose plane is held at this strain from the same composition's stress-free wurtzite phase (positive is tensile). Its height is free. The cations are in one fixed quasi-random arrangement. Coordinations are Hoppe's effective ones, with their weighted bond lengths. The dopants' and vacancies' sites aren't searched again in the reversed state, so it can differ in energy. Uniform reversal is a climbing elastic band on which the columns of atoms along c are held in step. The atoms are otherwise free. A barrier is its top over the starting state. That top wasn't tested for a second unstable direction, so a lower way may lie beside it. The polarisation is half the charge that a reversal moves along c, by Berry phases. Those phases, and the images' and the reversed state's energies, are at (¼, ¼, ¼). The steepest slope is the field along c at which the band's own path would run downhill throughout. Nothing is relaxed in a field, so it only estimates the intrinsic coercive field. Real films switch by nuclei and moving walls, at lower fields. The free path holds no atoms, and its barrier depends on the cell's size. It was searched with PET-MAD, on which its way between the saddles rests. The other methods have only the saddle that is highest in the main one.", "known_errors": ["The checks against measurements give mean differences, for r²SCAN+rVV10 unless another method is named. Our marks were set beforehand. A value's is in brackets, and changes between compositions or stresses have to be within 50% of their size, with 80% going the right way.", "The polarisation, against the remanent one of AlScN, AlBN, AlYN, AlGdN, GaScN and ZnMgO films: 7% off on 15 values (mark 10%); the changes are 37% off; 6 of 6 go the right way. This met our marks.", "The steepest slope of a uniform reversal's energy against its polarisation, in stress-free cells, against alloy films' coercive fields: 4.0 times as large on 9 values (mark 50%). This missed our marks. In clamped AlScN it's 6 times. Films switch by nuclei and moving walls.", "That slope's relative changes, against those of coercive fields: the changes are 39% off; 12 of 14 go the right way. This met our marks.", "Barriers have no measured values. Other dopants weren't checked, nor the effects of vacancies.", "VASP's r²SCAN+rVV10 differs by 1% on 6 barriers (of 228 meV per formula unit on average).", "In undoped crystals, on 24 barriers (of 409 meV per formula unit on average), the differences from the RPA are 3% for r²SCAN+rVV10, 4% for r²SCAN, 8% for PBEsol, 4% for LDA and 2% for HSE06.", "The free path is searched twice, the second time harder, and the lower sound one is kept. ", "Our DFT code warns that the Berry phases' mesh is coarse, but 2×2×4 k-points changed 7 polarisations by 0.2% at most.", "Another quasi-random arrangement of the dopants changed 12 uniform barriers by 4% on average, and 19 meV per formula unit at most."], "starting_state": {"r²SCAN+rVV10": {"a_A": 3.018, "c_A": 4.842, "c_over_a": 1.604, "mean_u": 0.3813, "least_and_most_buckling_of_a_column_A": [0.5, 0.78], "volume_per_cation_site_A3": 19.1, "by_element": {"Al": {"coordination": 4.0, "bond_A": 1.877, "bader_charge_e": 2.5}, "B": {"coordination": 3.9, "bond_A": 1.649, "bader_charge_e": 2.19}, "N": {"coordination": 3.7, "bond_A": 1.814, "bader_charge_e": -2.45}}, "mean_stress_in_the_plane_GPa": -0.1}, "gap_eV": {"r²SCAN+rVV10": 4.99, "HSE06": 5.76}}, "uniform_reversal": {"by the layered hexagonal structure": {"motion": "Each buckled layer flattens, and buckles the other way.", "barrier_meV_per_formula_unit": {"r²SCAN+rVV10": 364.4, "r²SCAN": 359.0, "PBEsol": 351.7, "LDA": 366.6, "HSE06": 360.9}, "polarisation_uC_per_cm2": {"r²SCAN+rVV10": 143.3, "r²SCAN": 143.0, "PBEsol": 142.2, "LDA": 144.5}, "steepest_slope_as_a_field_there_and_back_MV_per_cm": {"r²SCAN+rVV10": [38.0, 37.6], "r²SCAN": [37.8, 36.9], "PBEsol": [36.2, 36.3], "LDA": [38.0, 38.0]}, "reversed_state's_energy_meV_per_formula_unit": {"r²SCAN+rVV10": 1.4, "r²SCAN": 1.5, "PBEsol": 1.2, "LDA": 1.2}, "r²SCAN+rVV10": {"anions'_mean_travel_against_the_cations_A": 1.15, "effective_charge_of_an_anion_over_that_travel_e": -2.97, "images": {"charge_switched_uC_per_cm2": [0.0, 3.1, 11.6, 29.2, 58.0, 96.4, 144.3, 190.8, 231.1, 260.0, 277.0, 284.4, 286.5], "energy_meV_per_formula_unit": [0.0, 5.2, 33.6, 110.7, 230.7, 331.0, 364.9, 329.3, 220.2, 99.1, 27.3, 4.5, 1.4], "largest_force_left_eV_per_A": 0.06}}, "top": {"r²SCAN+rVV10": {"a_A": 3.018, "c_A": 4.783, "c_over_a": 1.585, "mean_u": 0.5009, "least_and_most_buckling_of_a_column_A": [-0.02, 0.0], "volume_per_cation_site_A3": 18.87, "by_element": {"Al": {"coordination": 3.5, "bond_A": 1.829, "bader_charge_e": 2.51}, "B": {"coordination": 2.9, "bond_A": 1.493, "bader_charge_e": 2.28}, "N": {"coordination": 2.9, "bond_A": 1.711, "bader_charge_e": -2.48}}, "mean_stress_in_the_plane_GPa": -16.3}, "gap_eV": {"r²SCAN+rVV10": 3.72, "HSE06": 4.43}}}}, "lowest_free_path_found": {"search": "PET-MAD relaxed 10 paths, towards 1 reversed state. The one that was kept, by its r²SCAN+rVV10 top, began as the route by the layered hexagonal structure, taken by single columns. It has 27 high summits in PET-MAD, of which r²SCAN+rVV10 refined 1.", "barrier_meV_per_formula_unit": {"r²SCAN+rVV10": 81.6, "r²SCAN": 77.9, "PBEsol": 79.5, "LDA": 83.3, "HSE06": 77.9}, "r²SCAN+rVV10": {"barrier_eV_per_cell": 3.92, "barrier_over_the_lowest_uniform_one": 0.22, "columns_at_the_top": {"under a fifth of the way": 10, "on their way": 1, "over four fifths of the way": 13}}, "top": {"r²SCAN+rVV10": {"a_A": 3.018, "c_A": 4.923, "c_over_a": 1.631, "mean_u": 0.518, "least_and_most_buckling_of_a_column_A": [-0.86, 0.72], "volume_per_cation_site_A3": 19.42, "by_element": {"Al": {"coordination": 3.9, "bond_A": 1.87, "bader_charge_e": 2.5}, "B": {"coordination": 3.9, "bond_A": 1.641, "bader_charge_e": 2.21}, "N": {"coordination": 3.6, "bond_A": 1.806, "bader_charge_e": -2.45}}, "mean_stress_in_the_plane_GPa": -1.2}, "gap_eV": {"r²SCAN+rVV10": 4.64, "HSE06": 5.39}}}, "changes": {"from": "AlN with B on 16.7% of the cation sites, stress-free", "the barrier to uniform reversal by the layered hexagonal structure, in meV per formula unit": {"r²SCAN+rVV10": 64.8, "r²SCAN": 58.5, "PBEsol": 68.6, "LDA": 75.1, "HSE06": 59.3, "methods_agree_on_the_sign": "yes"}, "the barrier on the lowest free path found, in meV per formula unit": {"r²SCAN+rVV10": 0.3, "r²SCAN": 0.2, "PBEsol": 0.4, "LDA": 0.4, "HSE06": 0.2, "methods_agree_on_the_sign": "too close to tell"}, "the polarisation that reverses by the layered hexagonal structure, in μC/cm²": {"r²SCAN+rVV10": 0.0, "r²SCAN": 0.0, "PBEsol": 0.0, "LDA": 0.0, "methods_agree_on_the_sign": "too close to tell"}}, "r²SCAN+rVV10_structure_at_the_top_by_the_layered_hexagonal_structure": {"cell_A": [[9.055, 0.0, 0.0], [0.0, 10.456, 0.0], [0.0, 0.0, 9.566]], "fractional_positions": {"Al": "0.9874 0.9993 0.9868; 0.1614 0.2557 0.9842; 0.9868 0.1799 0.2224; 0.1626 0.4274 0.2078; 0.0145 0.9986 0.4525; 0.1769 0.2471 0.4570; 0.0077 0.1612 0.7160; 0.1855 0.4262 0.7317; 0.9920 0.5024 0.9548; 0.1702 0.7426 0.0054; 0.9842 0.6604 0.2248; 0.1723 0.9146 0.1982; 0.0105 0.5000 0.4848; 0.1850 0.7434 0.4341; 0.0189 0.6734 0.7143; 0.1770 0.9068 0.7433; 0.3450 0.9964 0.9730; 0.5118 0.2462 0.0063; 0.3314 0.1587 0.1945; 0.5049 0.4320 0.2187; 0.4789 0.2526 0.4397; 0.3357 0.1776 0.7535; 0.3440 0.5057 0.9822; 0.5102 0.7554 0.9445; 0.5049 0.8987 0.2274; 0.4821 0.7388 0.4970; 0.4912 0.9186 0.7099; 0.8234 0.2400 0.9397; 0.6705 0.1747 0.2516; 0.6515 0.0010 0.4690; 0.8348 0.2575 0.4942; 0.6460 0.1762 0.6880; 0.8307 0.4162 0.7162; 0.6649 0.4959 0.9463; 0.8280 0.7588 0.9518; 0.8218 0.9098 0.2501; 0.6499 0.4974 0.4945; 0.8313 0.7437 0.4863; 0.6620 0.6634 0.7173; 0.8325 0.9241 0.6879", "B": "0.3293 0.9932 0.4680; 0.4926 0.4268 0.7276; 0.3526 0.6586 0.1975; 0.3330 0.4991 0.4587; 0.3423 0.6628 0.7436; 0.6678 0.9990 0.9693; 0.8279 0.4284 0.2214; 0.6669 0.6550 0.2211", "N": "0.9955 0.9974 0.2249; 0.1685 0.2538 0.2203; 0.9991 0.1709 0.4552; 0.1934 0.4225 0.4672; 0.0093 0.9926 0.7151; 0.1666 0.2571 0.7215; 0.9947 0.1681 0.9840; 0.1663 0.4250 0.9737; 0.9745 0.4873 0.2223; 0.1923 0.7368 0.2167; 0.0050 0.6702 0.4480; 0.1924 0.9187 0.4615; 0.0090 0.5050 0.7180; 0.2011 0.7342 0.7234; 0.9925 0.6707 0.9922; 0.1596 0.9130 0.9808; 0.3453 0.9899 0.1816; 0.4953 0.2520 0.2259; 0.3322 0.1350 0.4689; 0.4733 0.4274 0.4372; 0.3347 0.0068 0.7604; 0.4892 0.2847 0.7203; 0.3342 0.1730 0.9799; 0.5100 0.4147 0.0089; 0.3303 0.5219 0.1939; 0.5098 0.7185 0.2199; 0.3312 0.6346 0.4684; 0.4674 0.9147 0.4713; 0.3599 0.5132 0.7502; 0.4776 0.7441 0.7224; 0.3436 0.6763 0.9742; 0.5319 0.9244 0.9665; 0.6591 0.0032 0.2615; 0.8215 0.2856 0.2217; 0.6581 0.1808 0.4705; 0.8324 0.4263 0.5102; 0.6572 0.0033 0.6775; 0.8309 0.2388 0.7130; 0.6638 0.1400 0.9699; 0.8309 0.4101 0.9281; 0.6898 0.5127 0.2255; 0.7983 0.7388 0.2246; 0.6595 0.6681 0.5119; 0.8371 0.9159 0.4688; 0.6380 0.4860 0.7154; 0.8432 0.7525 0.7143; 0.6711 0.6627 0.9277; 0.8081 0.9295 0.9701"}}, "run_times": ["one route's r²SCAN+rVV10 relaxations and elastic bands in our DFT code, with starts and steps from PET-MAD (96 atoms): 665 s on 8 vCPUs (AMD EPYC).", "a search for paths with PET-MAD, and its r²SCAN+rVV10 saddles in our DFT code, 2 runs (96 atoms): 2,753 to 5,645 s each on 16 vCPUs (AMD EPYC).", "r²SCAN+rVV10 single points in our DFT code, with a search for lower electronic states and Bader charges (96 atoms): 122 s on 16 vCPUs (AMD EPYC).", "the phases, bands and saddle relaxed again in r²SCAN, in our DFT code, with steps from PET-MAD (96 atoms): 590 s on 8 vCPUs (AMD EPYC).", "r²SCAN single points in our DFT code, with a search for lower electronic states (96 atoms): 37 s on 16 vCPUs (AMD EPYC).", "the phases, bands and saddle relaxed again in PBEsol, in our DFT code, with steps from PET-MAD (96 atoms): 385 s on 8 vCPUs (AMD EPYC).", "PBEsol single points in our DFT code, with a search for lower electronic states (96 atoms): 25 s on 16 vCPUs (AMD EPYC).", "the phases, bands and saddle relaxed again in LDA, in our DFT code, with steps from PET-MAD (96 atoms): 372 s on 8 vCPUs (AMD EPYC).", "LDA single points in our DFT code, with a search for lower electronic states (96 atoms): 32 s on 16 vCPUs (AMD EPYC).", "HSE06 single points in our DFT code, with a search for lower electronic states (96 atoms): 23 s on one H200.", "r²SCAN+rVV10 single points in our DFT code, with a search for lower electronic states and Berry phases (96 atoms): 78 s on 16 vCPUs (AMD EPYC).", "r²SCAN single points in our DFT code, with a search for lower electronic states and Berry phases (96 atoms): 83 s on 16 vCPUs (AMD EPYC).", "PBEsol single points in our DFT code, with a search for lower electronic states and Berry phases (96 atoms): 52 s on 16 vCPUs (AMD EPYC).", "LDA single points in our DFT code, with a search for lower electronic states and Berry phases (96 atoms): 52 s on 16 vCPUs (AMD EPYC)."]}